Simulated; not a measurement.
{"formula": "Sc10C3Sb4", "space_group": "I4/mmm", "property": "optical response and colour of a metal", "method": {"name": "r²SCAN", "program": "dft", "known_error": "In our tests on 21 metals, its reflectance near 633 nm missed the measured one by 4 percentage points in the median, but by 19 to 28 in copper, TiN and AuAl₂, and in an earlier test by 38 in VN."}, "notes": ["The spectrum is that of independent particles, without local fields or spin–orbit coupling. The free electrons' damping isn't calculated, but taken as 0.1 eV. The transitions between bands are smeared by 0.1 eV, and their lifetimes, which would smooth peaks and dips, are left out.", "A reflectance is a flat surface's at normal incidence, and the colour is that of its mirror reflection in daylight. They and ε are means over polarisations. The film is free-standing and has that mean ε, and the sunlight is AM1.5G. The sphere is far smaller than the wavelength, and a value for a range is a mean over photon energy. The dip is the lowest clear local minimum from 390 to 750 nm, and its place is only rough.", "The lowest plasmon is taken as the first energy at which ε₁ rises through zero with an ε₂ under 2, or under 5 if that zero is sharp. The strongest peak of energy loss can lie far higher. Over 8 eV ε₁ often grazes zero, so the plasmon can be many eV wide, and another zero could have counted. Its energy hasn't been tested against measurement."], "structure": {"cell": {"a": 4.488, "c": 32.809}, "sites": [["Sc", "4c", 0, 0.5, 0], ["Sc", "4e", 0, 0, 0.0689], ["Sc", "4e", 0, 0, 0.2068], ["Sc", "8g", 0, 0.5, 0.1371], ["C", "2a", 0, 0, 0], ["C", "4e", 0, 0, 0.1384], ["Sb", "4e", 0, 0, 0.298], ["Sb", "4e", 0, 0, 0.4314]], "relaxed_in": "r²SCAN", "starting_structure": "a calculated one from the Alexandria database"}, "values": {"unscreened_plasma_energy_of_free_electrons_eV": 2.99, "least_unscreened_plasma_energy_over_polarisations_eV": 1.86, "polarisation_of_plasmon_and_onset": "across c", "lowest_plasmon_eV": 15.91, "interband_onset_eV": null, "reflectance_percent": {"450 nm": 36, "550 nm": 31, "633 nm": 29, "650 nm": 29}, "permittivity_at_633_nm": {"ε1": 4.0, "ε2": 6.8}, "dip_in_reflectance": {"wavelength_nm": 660, "reflectance_percent": 29}, "interband_ε2": {"0.5 eV": 45, "0.75 eV": 19, "1 eV": 26, "1.25 eV": 19, "1.5 eV": 12, "2 eV": 6.7, "3 eV": 11, "5 eV": 9.0}, "colour_CIELAB": {"L*": 62, "a*": 0, "b*": -7, "C*": 7}, "sunlight_absorbed_by_an_opaque_piece_percent": 55, "daylight_through_a_10_nm_film_percent": 48, "width_of_hyperbolic_range_eV": 0.0, "absorption_of_a_small_sphere_in_water_um2_per_um3": {"400 to 700 nm": 13, "700 to 1350 nm": 11}, "mean_interband_ε2_from_800_to_2500_nm": 22}, "ground_state": {"method": "r²SCAN", "program": "dft", "energy_above_hull_meV_per_atom": 0, "magnetic_order": "none"}, "notes_on_the_results": {"notes": ["The free electrons' plasma energy is 2.99 eV (3.4 across c and 1.9 along c). The plasmon is given for light polarised across c, where the crystal conducts best. That polarisation's ε₁ first rises through zero at 0.82 eV, but with an ε₂ of 22 that is too damped to count as a plasmon. The lowest zero that is sharp, or has little loss, is the plasmon at 15.91 eV.", "Up to 8 eV, the mean ε₂ of the transitions between bands has local peaks of 27 at 1.1 eV and 16 at 4.1 eV. For light polarised across c, the ε₂ of the transitions between bands is already over 1 at 0.3 eV, the lowest energy that is looked at, so no onset is given. A clear window, in which it stays under 1 just above the plasmon, is looked for only where the plasmon lies under 5 eV.", "At 633 nm, depending on the polarisation, it reflects 30% across c and 27% along c, a contrast of 3 points.", "Between 0.5 and 5 eV, a small sphere of it in water absorbs with its most prominent peak at 1.68 eV, where its cross-section for each volume is 22 μm² per μm³ and ε is −1.6 + 7.0i for the polarisation that absorbs most. By 5 eV that cross-section has risen further, to 55. The sphere's plasmon needs ε₁ near −3.5 and a small ε₂.", "From 0.83 eV to 0.93 eV, ε₁ is negative for one polarisation and positive for another. But to count as hyperbolic it has to be larger in size than ε₂ in both, and no such range is 0.05 eV wide. Within that stretch it comes nearest at 0.89 eV, where ε is 4.4 + 23i across c and −2.7 + 15i along c."]}, "run_times": {"this_property": ["r²SCAN single point with independent-particle optics (17 atoms, 200 k-points, 245 bands, k·p interpolation between the k-points): 3.7 min on 4 vCPUs (AMD EPYC)."]}}